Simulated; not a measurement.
{"material": "amorphous In₂O₃", "defect": "W in place of In", "method": "These results are calculated by density functional theory, in the hybrid HSE06 unless a key names another functional. The film is modelled by 6 periodic cells, with no surface, which were chosen from 8 for a low energy and a wide gap. First the learned potential PET-MAD-S 1.6 quenched them from the melt at about 60 K/ps, with springs to keep hot anions from pairing. r²SCAN then aged each by keeping whichever of over 100 local disturbances lowered it, and r²SCAN+rVV10 relaxed it to zero stress. Plain r²SCAN then relaxed its atoms once more. Each site is a random In atom of a cell. The film only relaxes about the defect, and isn't melted or annealed with it, so an impurity that was there during growth may be bonded otherwise. Our plane-wave PAW DFT code relaxed each charge at fixed volume and spin, first in r²SCAN (500 eV) from distorted starts and from the neighbouring charges' structures, and then in HSE06 (450 eV) from the best of those, at the k-point (¼, ¼, ¼), with Γ too for the band edges. Spin–orbit coupling and zero-point motion are left out. Charged cells have Kumagai and Oba's correction, and vertical levels that of Gake et al., both in our own code, with the film's dielectric constants from perturbation theory in r²SCAN, at Γ in one to three of its cells.", "known_error": "In our tests, mostly on vacancies, H and main-group guests in oxides and nitrides, a site's thermodynamic level in HSE06 moved by 0.05 eV in VASP at the same structures (root mean square), by 0.2 in a cell four times as large, and by 0.2 with 60% more starts, which moved a mean of six sites by 0.1. Most hardly moved, and a few by 1 eV or more. Those starts moved HSE06's vertical levels by 0.4 eV, and formation energies in both HSE06 and r²SCAN by 0.2, apart from two sites in Si₃N₄. Where we compared them, HSE06's gaps of such cells lay from about 1.5 eV under measured ones (SiO₂ and AlN) to about 1 over (Nb₂O₅), so whether a level near an edge is in a real film's gap isn't settled.", "check_against_measurements": "In HSE06, eleven vertical levels in amorphous oxides were 0.9 eV from measured absorption, photoemission and detrapping energies (root mean square), which misses our bar of 0.6, though an absorption also has the attraction that these leave out. The error in a change was 1.2 eV, against 2.1 for predicting none. HSE06's thermodynamic levels in two silicate glasses failed against redox potentials in melts: under 80% of pairs were in order, and changes were worse than predicting none. A melt compensates each charge and these cells don't, and the errors follow the defect's charge, by about 1 eV for each unit.", "definitions": "A level is the Fermi level at which two relaxed charges are equal in energy, whatever barrier lies between them. A vertical level keeps the atoms of its first charge, and has no attraction between electron and hole. Each method's edges are its own highest filled and lowest empty levels of the same cell with nothing added. They can be tail states, and they and the film's own traps can lie on the miscoordinated atoms that a fast quench leaves. U is the level at which a charge gains an electron less that at which it loses one. It is given only at sites where every carrier is on or beside the defect, and the spin on the W changes in both steps with no bond between anions made or broken, so its mean needn't be the difference of the mean levels. A carrier counts as spread if under about half of it lies in a sphere of 15 atoms' volume. So small a cell can't hold a shallow, hydrogen-like state. A state with no unpaired electron is spin-restricted. Each method has its own state of each charge, which is the lowest that it found, except that one with a spread carrier has to be 0.7 eV lower to count, and one with a carrier trapped elsewhere 0.5 eV. Charges that weren't tried can be lower, as the film itself can trap further carriers. A bond is any contact within 0.45 Å of the covalent radii's sum that no third atom bridges at over 80°. Formation energies have the Fermi level at the method's own valence edge, and exchange atoms with bcc W and tetragonal In. They leave out what the glass itself gained, where undoing the defect shows a gain. If the W held all the change, its formal valence would be the charge plus 3. An atom's spin or share is that in its Voronoi cell.", "charges_tried": ["+3", "+2", "+1", "0", "−1"], "site": "1 of 6", "place_angstrom": [4.46, 6.92, 7.6], "bonds_of_the_In_that_was_there_in_r2scan": "O at 2.10, O at 2.11, O at 2.11, O at 2.14, O at 2.26 Å", "the_host_cells_atoms_by_number_of_bonds_in_r2scan": {"In": {"5": 13, "6": 28, "7": 1}, "O": {"3": 12, "4": 51}}, "structure_before_relaxing_made_from_the_r2scan_host": {"lattice_angstrom": [[11.032, 0.12, -0.12], [0.121, 11.403, -0.137], [-0.122, -0.139, 10.785]], "positions_angstrom": {"In1": [1.84, 6.7, 9.29], "In2": [9.65, 4.87, 6.31], "In3": [7.88, 2.33, 7.94], "In4": [6.54, 10.0, 7.52], "In5": [6.27, 4.1, 5.9], "In6": [9.14, 10.82, 5.7], "In7": [10.49, 5.0, 2.98], "In8": [1.48, 9.78, 8.03], "In9": [4.71, 3.44, 9.56], "In10": [9.07, 2.32, 4.21], "In11": [7.63, 8.54, 10.56], "In12": [1.3, 7.07, 5.53], "In13": [3.9, 9.38, 10.35], "In14": [7.4, 5.58, 8.67], "In15": [5.98, 8.79, 2.44], "In16": [9.4, 11.39, 9.0], "In17": [10.43, 6.89, 0.0], "In18": [6.09, 0.4, -0.04], "In19": [8.51, 10.86, 2.52], "In20": [4.2, 5.75, 4.13], "In21": [5.63, 0.68, 4.68], "In22": [3.38, 11.33, 2.55], "In23": [8.11, 2.72, 0.98], "In24": [0.84, 10.87, 4.02], "In25": [10.73, 3.53, 9.24], "In26": [0.56, 1.65, 6.93], "In27": [2.47, 4.25, 6.71], "In28": [9.64, 7.98, 3.02], "In29": [0.61, 9.61, 0.47], "In30": [5.18, 3.11, 2.17], "In31": [0.08, 1.75, 1.26], "In32": [7.37, 5.61, 2.56], "In33": [3.83, 9.44, 5.34], "In34": [2.07, 2.82, 3.87], "In35": [2.38, 7.63, 2.38], "In36": [2.73, 0.99, 10.05], "In37": [7.23, 7.51, 5.22], "In38": [3.84, 1.33, 7.13], "In39": [9.63, 8.28, 7.76], "In40": [2.28, 4.39, 0.65], "In41": [5.04, 6.34, 0.45], "O42": [11.32, 8.32, 9.04], "O43": [1.25, 2.34, 10.48], "O44": [8.19, 3.18, 5.94], "O45": [7.68, 1.35, 9.94], "O46": [2.03, 0.44, 7.96], "O47": [2.35, 4.81, 4.66], "O48": [10.49, 6.82, 6.45], "O49": [4.59, 5.3, 6.25], "O50": [3.22, 8.25, 8.75], "O51": [1.77, 9.74, 2.3], "O52": [2.76, 11.08, 4.61], "O53": [3.21, 3.07, 8.21], "O54": [5.43, 2.2, 6.05], "O55": [7.74, 0.29, 7.35], "O56": [4.25, 8.27, 1.21], "O57": [9.4, 1.28, 2.34], "O58": [3.17, 7.62, 4.33], "O59": [4.07, -0.02, 0.77], "O60": [2.27, 2.23, 5.83], "O61": [5.77, 9.8, 9.49], "O62": [5.76, 6.7, 9.25], "O63": [0.51, 6.91, 3.53], "O64": [2.31, 6.27, 7.27], "O65": [6.32, 3.76, 8.32], "O66": [4.71, 1.2, 9.24], "O67": [3.56, 5.47, -0.8], "O68": [9.75, 8.83, 0.98], "O69": [7.11, 10.25, 1.09], "O70": [8.75, 7.01, 9.4], "O71": [9.45, 6.16, 1.63], "O72": [8.15, 9.0, 6.35], "O73": [1.39, 7.55, 0.58], "O74": [6.29, 4.51, 0.84], "O75": [9.89, 3.36, 0.29], "O76": [3.86, 2.96, 0.55], "O77": [7.71, 0.51, 4.41], "O78": [5.44, 8.33, 6.4], "O79": [8.49, 3.82, 2.78], "O80": [10.48, 10.32, 7.35], "O81": [6.51, 1.6, 1.68], "O82": [0.45, 3.77, 7.38], "O83": [7.8, 9.0, 3.48], "O84": [1.85, 9.01, 6.16], "O85": [5.81, 4.33, 3.77], "O86": [10.61, 3.81, 4.65], "O87": [10.48, 0.92, 5.24], "O88": [7.49, 5.86, 6.55], "O89": [0.61, 5.17, 10.15], "O90": [10.02, 1.73, 8.23], "O91": [4.06, 1.83, 3.42], "O92": [5.01, 10.98, 6.34], "O93": [8.71, 6.36, 4.12], "O94": [8.34, 9.6, 8.96], "O95": [6.86, 7.3, 1.11], "O96": [2.03, 10.34, 10.03], "O97": [5.9, 6.99, 3.65], "O98": [10.11, 9.96, 3.85], "O99": [1.35, 1.07, 2.79], "O100": [1.04, 3.75, 2.24], "O101": [5.05, 10.3, 3.54], "O102": [3.52, 5.69, 2.01], "O103": [8.98, 4.29, 8.34], "O104": [10.66, 11.5, -0.05], "W105": [4.46, 6.92, 7.6]}}, "gap_in_hse06_ev": 2.2, "gap_in_r2scan_ev": 1.18, "levels": [{"charges": "+3/+2", "above_valence_edge_in_hse06_ev": null, "below_conduction_edge_in_hse06_ev": null, "notes_on_hse06": ["Here there is no value, as a carrier is spread over the cell at charge +2."]}, {"charges": "+2/+1", "above_valence_edge_in_hse06_ev": null, "below_conduction_edge_in_hse06_ev": null, "notes_on_hse06": ["Here there is no value, as a carrier is spread over the cell at charge +2 and +1."]}, {"charges": "+1/0", "above_valence_edge_in_hse06_ev": null, "below_conduction_edge_in_hse06_ev": null, "notes_on_hse06": ["Here there is no value, as a carrier is spread over the cell at charge +1 and 0."]}, {"charges": "0/−1", "above_valence_edge_in_hse06_ev": null, "below_conduction_edge_in_hse06_ev": null, "notes_on_hse06": ["Here there is no value, as a carrier is spread over the cell at charge 0 and −1."]}], "states_in_hse06": [{"charge": "+3", "unpaired_electrons": 0, "lowest_of_the_charges_tried_at_fermi_levels": "throughout the gap", "formation_energy_in_r2scan_ev": -5.52, "correction_included_in_hse06_ev": 1.13, "bonds_of_the_added_W": "O at 1.77, O at 1.79, O at 1.85, O at 1.90, O at 2.02 Å", "unpaired_electrons_tried_in_either_method": [0], "starts": {"HSE06": 1, "r²SCAN": 6}, "largest_force_ev_per_angstrom": 0.036, "relaxed_positions_of_atoms_that_moved_over_0.15_angstrom": {"In4": [6.57, 10.14, 7.61], "In24": [0.72, 10.97, 3.87], "In37": [7.39, 7.47, 5.12], "In41": [4.94, 6.32, 0.63], "O47": [2.4, 4.92, 4.81], "O49": [4.68, 5.49, 6.47], "O50": [3.44, 8.0, 8.84], "O52": [2.61, 11.07, 4.58], "O62": [5.66, 6.59, 8.85], "O64": [2.51, 6.27, 7.37], "O72": [7.98, 8.99, 6.38], "O74": [6.24, 4.61, 0.98], "O78": [5.1, 8.17, 6.59], "O84": [1.99, 8.85, 6.34], "O85": [5.7, 4.35, 3.87], "O95": [6.77, 7.35, 0.99], "O96": [2.11, 10.23, 9.9]}}, {"charge": "+2", "unpaired_electrons": 1, "carriers": "some spread over the cell", "bonds_of_the_added_W": "O at 1.77, O at 1.79, O at 1.85, O at 1.90, O at 2.02 Å", "atoms_with_most_spin": [{"atom": "In12", "spin": 0.02, "from_the_added_atom_angstrom": 3.8, "bonds": "O at 2.10, O at 2.14, O at 2.15, O at 2.29, O at 2.36, O at 2.48 Å"}], "unpaired_electrons_tried_in_either_method": [1], "starts": {"HSE06": 2, "r²SCAN": 7}, "largest_force_ev_per_angstrom": 0.007, "relaxed_positions_of_atoms_that_moved_over_0.15_angstrom": {"In4": [6.57, 10.14, 7.61], "In24": [0.72, 10.97, 3.86], "In37": [7.4, 7.47, 5.12], "In41": [4.95, 6.31, 0.62], "O47": [2.4, 4.92, 4.81], "O49": [4.68, 5.48, 6.47], "O50": [3.44, 8.0, 8.83], "O52": [2.61, 11.07, 4.58], "O62": [5.66, 6.59, 8.86], "O64": [2.51, 6.27, 7.37], "O72": [7.99, 9.0, 6.38], "O74": [6.25, 4.6, 0.97], "O78": [5.1, 8.17, 6.59], "O84": [1.99, 8.85, 6.33], "O95": [6.77, 7.34, 0.99], "O96": [2.11, 10.23, 9.91]}}, {"charge": "+1", "unpaired_electrons": 0, "carriers": "some spread over the cell", "bonds_of_the_added_W": "O at 1.77, O at 1.79, O at 1.85, O at 1.90, O at 2.02 Å", "other_minima": [{"uncorrected_energy_over_this_in_hse06_ev": 0.31, "unpaired_electrons": 2}], "unpaired_electrons_tried_in_either_method": [0, 2], "starts": {"HSE06": 4, "r²SCAN": 10}, "largest_force_ev_per_angstrom": 0.03, "relaxed_positions_of_atoms_that_moved_over_0.15_angstrom": {"In4": [6.57, 10.14, 7.61], "In24": [0.72, 10.97, 3.86], "In37": [7.39, 7.47, 5.13], "In41": [4.95, 6.3, 0.62], "O47": [2.4, 4.92, 4.81], "O49": [4.67, 5.47, 6.48], "O50": [3.43, 8.01, 8.82], "O52": [2.61, 11.07, 4.59], "O62": [5.66, 6.6, 8.86], "O64": [2.51, 6.27, 7.38], "O72": [7.99, 9.0, 6.38], "O78": [5.1, 8.15, 6.58], "O84": [1.99, 8.85, 6.33], "O96": [2.11, 10.23, 9.91]}}, {"charge": "0", "unpaired_electrons": 1, "carriers": "some spread over the cell", "bonds_of_the_added_W": "O at 1.77, O at 1.90, O at 1.96, O at 1.96, O at 2.02 Å", "atoms_with_most_spin": [{"atom": "W105", "spin": 0.7}], "other_minima": [{"uncorrected_energy_over_this_in_hse06_ev": 0.79, "unpaired_electrons": 3}], "unpaired_electrons_tried_in_either_method": [1, 3], "starts": {"HSE06": 4, "r²SCAN": 12}, "largest_force_ev_per_angstrom": 0.011, "relaxed_positions_of_atoms_that_moved_over_0.15_angstrom": {"In4": [6.58, 10.14, 7.61], "In24": [0.74, 10.97, 3.88], "In37": [7.39, 7.47, 5.15], "O49": [4.66, 5.38, 6.39], "O50": [3.44, 7.98, 8.92], "O62": [5.62, 6.57, 9.0], "O64": [2.51, 6.27, 7.34], "O72": [8.0, 9.01, 6.39], "O78": [5.15, 8.15, 6.55], "O84": [1.99, 8.87, 6.33], "O96": [2.11, 10.25, 9.93]}}, {"charge": "−1", "unpaired_electrons": 2, "carriers": "some spread over the cell", "bonds_of_the_added_W": "O at 1.91, O at 1.93, O at 2.02, O at 2.05, O at 2.05 Å", "atoms_with_most_spin": [{"atom": "W105", "spin": 1.43}], "other_minima": [{"uncorrected_energy_over_this_in_hse06_ev": 0.51, "unpaired_electrons": 0}], "unpaired_electrons_tried_in_either_method": [0, 2, 4], "starts": {"HSE06": 4, "r²SCAN": 13}, "largest_force_ev_per_angstrom": 0.009, "relaxed_positions_of_atoms_that_moved_over_0.15_angstrom": {"O50": [3.36, 8.13, 8.85], "O62": [5.64, 6.65, 9.09], "O64": [2.51, 6.24, 7.33], "O78": [5.28, 8.1, 6.45], "O84": [1.94, 8.89, 6.28]}}]}